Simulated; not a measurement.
{"material": "amorphous Mg₇₀Ag₁₅Cu₁₅", "nominal_atomic_percent": {"Ag": 15.0, "Cu": 15.0, "Mg": 70.0}, "how_its_cells_were_made": "The learned potential PET-MAD-S 1.6 cooled 6 melts of about 100 atoms (starting temperature 1300 to 1400 K) at 14 to 16 K/ps, with its pressure corrected to DFT's, to 45% of their starting temperature, and then to 300 K in a few ps. VASP, in r²SCAN at one k-point, without spin, then relaxed each glass's atoms and volume at 0 K. So fast a quench leaves more disorder than a real glass has, and the composition may really crystallise or unmix.", "cell": "Number 3 of 6. One cell's values scatter about the glass's.", "atoms_in_the_cell": {"Ag": 15, "Cu": 15, "Mg": 70}, "structure": {"method": "A learned potential's quench, relaxed in r²SCAN by VASP.", "cubic_cell_side_angstrom": 12.464, "positions_angstrom": {"Ag": [[4.86, 9.71, 11.65], [6.93, 6.85, 2.16], [11.58, 11.54, 7.2], [0.31, 7.01, 1.72], [8.57, 5.47, 7.25], [7.39, 10.05, 10.32], [8.66, 12.24, 6.71], [1.13, 6.05, 6.96], [2.36, 12.43, 2.78], [9.61, 1.4, 11.06], [1.57, 6.5, 11.77], [10.29, 2.5, 2.89], [12.08, 9.58, 9.47], [4.68, 1.6, 11.94], [8.48, 5.76, 11.66]], "Cu": [[10.98, 7.97, 3.73], [6.06, 2.67, 1.59], [9.04, 6.42, 3.93], [10.62, 9.77, 1.84], [8.32, 11.34, 2.37], [6.88, 8.04, 4.48], [8.33, 9.58, 0.7], [8.67, 8.95, 3.16], [3.39, 0.63, 7.68], [1.54, 4.48, 3.05], [4.16, 10.93, 6.92], [5.51, 4.26, 7.02], [5.25, 9.2, 5.76], [11.59, 1.36, 0.43], [5.25, 4.77, 2.82]], "Mg": [[0.56, 11.45, 0.87], [7.74, 2.7, 7.24], [5.83, 0.46, 6.55], [1.09, 4.88, 9.51], [10.28, 1.22, 8.43], [3.68, 5.87, 8.27], [3.76, 11.71, 0.61], [1.58, 7.8, 9.17], [10.19, 10.54, 4.78], [0.52, 9.59, 3.16], [4.07, 7.07, 11.13], [9.67, 7.2, 1.37], [7.65, 0.3, 9.41], [5.78, 2.78, 4.54], [2.25, 10.23, 10.87], [0.66, 3.71, 5.34], [6.84, 10.21, 7.59], [5.98, 9.6, 2.03], [10.08, 3.63, 0.27], [3.63, 10.49, 4.17], [12.27, 8.88, 6.4], [7.1, 10.7, 4.69], [3.18, 5.81, 1.52], [10.98, 1.29, 5.46], [7.2, 2.71, 11.46], [7.98, 7.56, 9.08], [1.28, 6.87, 4.25], [3.42, 4.04, 11.24], [10.87, 12.31, 2.61], [8.24, 0.99, 4.24], [9.64, 10.22, 8.52], [4.49, 7.44, 3.72], [3.09, 1.29, 5.12], [6.34, 5.15, 9.55], [3.56, 4.87, 5.02], [5.23, 2.35, 9.06], [0.84, 11.8, 5.06], [10.99, 6.99, 8.58], [11.28, 5.08, 2.94], [6.02, 7.05, 6.97], [11.08, 6.2, 5.69], [9.4, 3.89, 5.06], [6.81, 7.84, 11.98], [9.71, 8.61, 11.12], [0.51, 1.99, 2.87], [0.66, 4.16, 0.59], [2.85, 8.84, 1.16], [12.06, 2.66, 10.56], [9.3, 4.1, 9.7], [2.94, 3.26, 7.47], [6.74, 11.85, 12.34], [5.57, 0.28, 2.78], [4.75, 11.84, 9.7], [12.2, 12.17, 10.36], [1.77, 10.93, 8.01], [6.82, 5.43, 4.86], [1.82, 1.49, 0.23], [9.9, 11.43, 12.27], [3.51, 2.75, 2.31], [11.32, 3.98, 7.61], [12.38, 8.85, 12.2], [8.45, 1.31, 1.28], [0.73, 1.35, 7.53], [8.04, 4.28, 2.36], [11.32, 6.0, 11.45], [5.9, 5.05, 0.27], [2.89, 8.35, 6.36], [2.46, 1.38, 9.95], [8.9, 8.14, 6.07], [4.56, 8.93, 8.89]]}}, "density": {"method": "The volume that VASP's r²SCAN gave after the learned potential's quench.", "known_error": "Against 31 measured amorphous metals it was 3% high on average, and its root-mean-square error in a change was 9%.", "g_per_cm3": 3.66}, "resistivity": {"method": "Calculated by the Kubo–Greenwood formula, in r²SCAN without spin, by our plane-wave PAW DFT code, at 500 eV on a shifted 3×3×3 mesh. The formula's delta function is broadened to a half-width of 0.1 eV at 1/e of its height. The conductivity is averaged over the axes. The structure is VASP's relaxed one, with no thermal motion, so the temperature enters only by the Fermi function. Spin–orbit coupling, localisation beyond the cell, and a real sample's impurities, voids and surfaces are left out.", "known_error": "It narrowly missed our bar on 93 measured amorphous metals with under 40% of Mn, Fe and Co. It was about 10% low on average, and the root-mean-square error of the logarithm was 26% (32% among films), against 53% for one constant. By a split made afterwards, the 71 that are based on transition metals give 21% against 28%, with 83% of clearly different pairs in the right order, where our bar is 85%. All ten that measure over 300 µΩ cm came out at 0.4 to 0.7 of that. Only one of the 93 held nitrogen, and none was a boride or phosphide of an early transition metal.", "cautions": ["Some of these results are doubtful; see the notes after them."], "at_300_k_microohm_cm": 78.7, "at_other_broadenings_microohm_cm": {"0.05 eV": 106.0, "0.2 eV": 79.5, "0.4 eV": 74.8}, "notes_on_the_results": {"cautions": ["In this cell, the program found no broadening at which the conductivity is level at 300 K.", "Halving or doubling the broadening changes it by over a fifth, so it isn't converged.", "Among the 16 checked alloys that were calculated at under 100 µΩ cm, one constant did nearly as well as this method (27% against 24%), and so good a conductor can need a larger cell."]}}, "density_of_states": {"method": "Our sums over the same levels, in r²SCAN without spin, by our plane-wave PAW DFT code, each broadened by exp(−x²/s²) with s = 0.15 eV, and counting both spins.", "known_error": "It wasn't checked against measurements. A measured Sommerfeld coefficient is larger than the bare one, by the electrons' coupling to vibrations and spins.", "at_the_fermi_level_per_ev_and_atom": 0.25}, "run_times": ["r²SCAN ground state and Kubo–Greenwood sums in our DFT code (100 atoms): 236 s on 16 vCPUs (AMD EPYC)."]}